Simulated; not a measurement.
{"formula": "BaSr(CO3)2", "space_group": "C2/c", "property": "Seebeck coefficient against doping and temperature", "of": {"carriers": "electrons"}, "method": {"name": "Boltzmann equation at a constant relaxation time, on r²SCAN's bands with spin–orbit coupling", "program": "The DFT code and BoltzTraP2 26.3.1", "known_error": "In our only tests with gaps over 1 eV in r²SCAN, on three oxides and TiCoSb, whose gaps reach 2.2 eV, it fell short of all 14 measured coefficients, typically by a third."}, "notes": ["BoltzTraP2 interpolated the bands from 139 k-points that symmetry leaves distinct, and misses further points near the edges by about 1 meV.", "Each mass is that of one parabolic band with as many electrons and the same conductivity or Seebeck coefficient.", "The values without an axis are for grains of all orientations side by side. In so low a symmetry the axes are the conductivity's principal ones, which are found anew at each doping and temperature.", "While one sign of carrier conducts, the coefficient depends on how the relaxation time changes with energy, and not on its length. The second set of values has scattering in proportion to the density of states, which in doped crystals missed measurements by more, nearly always falling short, and sometimes had the wrong sign.", "The highest power factor is sought among the dopings of 10¹⁷ to 10²¹ per cm³ that give the coefficient the carriers' own sign, and leave the Fermi level within 0.5 eV of the gap.", "Doping only moves the Fermi level in the static crystal's bands, which is crude at 10²¹ per cm³. Phonon drag and polarons are left out, and whether the crystal can be so doped or so heated isn't calculated.", "The remaining notes are on the crystal's structure and ground state.", "The gap in r²SCAN is typically 20 to 30% too narrow, by our tests."], "values": {"net_doping_per_cm3": [1e+18, 1e+19, 1e+20, 1e+21], "seebeck_coefficient_microvolt_per_K": {"300 K": [-575, -378, -194, -55], "600 K": [-666, -468, -273, -97], "900 K": [-713, -515, -318, -129]}, "seebeck_coefficient_with_scattering_by_density_of_states_microvolt_per_K": {"300 K": [-491, -297, -130, -10], "600 K": [-599, -401, -210, -45], "900 K": [-654, -456, -260, -77]}, "seebeck_coefficient_by_axis_microvolt_per_K": {"best conducting": {"300 K": [-571, -374, -187, -58], "600 K": [-666, -468, -273, -98], "900 K": [-714, -515, -318, -131]}, "second": {"300 K": [-574, -378, -193, -37], "600 K": [-651, -453, -257, -73], "900 K": [-692, -493, -296, -103]}, "third": {"300 K": [-630, -436, -262, -108], "600 K": [-750, -552, -355, -156], "900 K": [-781, -583, -384, -182]}}, "conductivity_over_relaxation_time_1e18_per_ohm_m_s": {"300 K": [0.025, 0.25, 2.3, 16], "600 K": [0.019, 0.19, 1.8, 14], "900 K": [0.014, 0.14, 1.4, 11]}, "conductivity_over_relaxation_time_by_axis_1e18_per_ohm_m_s": {"best conducting": {"300 K": [0.037, 0.36, 3.4, 23], "600 K": [0.026, 0.26, 2.5, 19], "900 K": [0.019, 0.19, 1.9, 15]}, "second": {"300 K": [0.034, 0.34, 3.2, 21], "600 K": [0.026, 0.26, 2.4, 16], "900 K": [0.018, 0.18, 1.7, 12]}, "third": {"300 K": [0.0035, 0.035, 0.36, 5.9], "600 K": [0.0049, 0.049, 0.51, 5.9], "900 K": [0.0053, 0.053, 0.53, 5.4]}}, "fermi_level_above_the_conduction_band_bottom_eV": {"300 K": [-0.1, -0.04, 0.03, 0.15], "600 K": [-0.28, -0.16, -0.03, 0.13], "900 K": [-0.48, -0.3, -0.12, 0.1]}, "conductivity_mass_in_electron_masses": {"300 K": [1.1, 1.1, 1.2, 1.7], "600 K": [1.5, 1.5, 1.5, 2.1], "900 K": [2.0, 2.0, 2.1, 2.6]}, "seebeck_mass_in_electron_masses": {"300 K": [1.9, 1.9, 2.0, 1.9], "600 K": [1.9, 1.9, 1.9, 1.7], "900 K": [1.8, 1.8, 1.8, 1.7]}, "highest_power_factor_over_relaxation_time_1e10_W_per_m_K2_s": {"300 K": 9.3, "600 K": 17, "900 K": 21}, "doping_at_that_power_factor_per_cm3": {"300 K": 2e+20, "600 K": 3e+20, "900 K": 5e+20}, "seebeck_coefficient_at_that_power_factor_microvolt_per_K": {"300 K": -147, "600 K": -175, "900 K": -187}, "gap_of_these_bands_eV": 5.43}, "structure": {"cell": {"a": 8.672, "b": 10.243, "c": 7.024, "beta": 111.14}, "sites": [["Ba", "4e", 0, 0.1452, 0.25], ["Sr", "4e", 0, 0.5985, 0.25], ["C", "8f", 0.2475, 0.3802, 0.28], ["O", "8f", 0.1074, 0.3809, 0.1302], ["O", "8f", 0.1711, 0.2266, 0.6656], ["O", "8f", 0.1997, 0.0135, 0.6187]], "relaxed_in": "r²SCAN", "starting_structure": "a calculated one from the Alexandria database"}, "ground_state": {"method": "r²SCAN", "program": "dft", "energy_above_hull_meV_per_atom": 15, "magnetic_order": "none"}, "notes_on_the_results": {"notes": ["The bands have a gap of 5.43 eV, against a gap of 5.42 eV without spin–orbit coupling.", "Within 0.3 eV of their bottom, the conduction bands have minima at Γ (one valley)."]}, "run_times": {"this_property": ["r²SCAN+SOC single point with band energies, 3 runs (20 atoms, 36 k-points): from 20 s (bands at 12 k-points) to 40 s (bands at 123 k-points) on 16 vCPUs, summing to 81 s.", "BoltzTraP2, band interpolation and Boltzmann transport (20 atoms, 11 bands, 139 irreducible k-points): 5 s on 4 vCPUs (Intel Xeon).", "BoltzTraP2, band interpolation and search for valleys (20 atoms, 11 bands, 139 irreducible k-points): 3 s on 4 vCPUs (Intel Xeon).", "Together these used 22 vCPU-minutes."]}}